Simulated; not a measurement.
{"formula": "LaInO3", "space_group": "P2_1/m", "property": "band gap under pressure", "method": {"name": "r²SCAN, from cells of slightly less and more volume with the shape and atoms relaxed, at 0 K", "program": "dft", "known_error": "In our tests of r²SCAN on nine mostly stiff crystals without moments, the gap's dE/d ln V was on average 1.0 eV from the measured one and its dE/dP 7 meV per GPa, though a soft crystal's error per GPa can be many times that."}, "notes": ["The remaining notes are on the crystal's structure and ground state.", "The gap in r²SCAN is typically 20 to 30% too narrow, by our tests."], "structure": {"cell": {"a": 6.135, "b": 4.114, "c": 6.7, "beta": 105.23}, "sites": [["La", "2e", 0.0231, 0.25, 0.2475], ["In", "2e", 0.4919, 0.25, 0.6941], ["O", "2e", 0.1468, 0.25, 0.6531], ["O", "2e", 0.4504, 0.25, 0.3567], ["O", "2e", 0.8125, 0.25, 0.9005]], "relaxed_in": "r²SCAN", "starting_structure": "a calculated one from the Alexandria database"}, "values": {"gap_slope_with_pressure_meV_per_GPa": 28.4, "gap_slope_with_log_volume_eV": -2.03, "least_direct_gap_slope_with_log_volume_eV": -2.01, "hydrostatic_bulk_modulus_GPa": 71.4}, "ground_state": {"method": "r²SCAN", "program": "dft", "energy_above_hull_meV_per_atom": 82, "band_gap_eV": 2.9, "magnetic_order": "none"}, "notes_on_the_results": {"notes": ["With 2% less and more volume (steps of 0.02 in ln V), and the shape and atoms relaxed, the pressure changes by +1.41 and −1.44 GPa, which is a bulk modulus of 71.4 GPa. Each 1% of volume changes a by 0.48%, b by 0.01% and c by 0.75%, and the angles too.", "The r²SCAN gap changes by +41 meV when squeezed and by −40 meV when stretched, so dE/d ln V is −2.03 eV and dE/dP is 28.4 meV per GPa.", "The least direct gap changes by +41 meV when squeezed and by −39 meV when stretched, so its dE/d ln V is −2.01 eV and its dE/dP is 28.1 meV per GPa.", "The remaining notes are on the crystal's structure and ground state.", "The crystal lies 82 meV per atom above another structure of this formula, a measured one (COD 2013696) in space group Pnma."]}, "run_times": {"this_property": ["r²SCAN relaxation in a fixed cell, 7 runs (10 atoms, 240 k-points): from 13 s to 15 s (both of those: 4 steps) on 16 vCPUs (AMD EPYC), summing to 96 s.", "r²SCAN single point with band energies, 3 runs (10 atoms, 54 k-points, bands at 63 k-points): 22 to 23 s each on 4 vCPUs (Intel Xeon), summing to 67 s.", "Together these used 30 vCPU-minutes."]}}